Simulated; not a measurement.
{"formula": "Ba5Cd2Sb4O2", "space_group": "C2/m", "property": "Seebeck coefficient against doping and temperature", "of": {"carriers": "electrons"}, "method": {"name": "Boltzmann equation at a constant relaxation time, on r²SCAN's bands with spin–orbit coupling and without rVV10", "program": "The DFT code and BoltzTraP2 26.3.1", "known_error": "In our tests on six undoped semimetals at 300 K, it had the wrong sign in four, and missed the measured coefficients by 9 to 177 μV/K. In later tests with the DFT code on ScAs and WSi₂, whose bands overlap by over 1 eV, it had the right signs, and missed their small coefficients by up to 7 μV/K. In our tests on 18 doped crystals with gaps under 1 eV in r²SCAN, it missed 76 measured coefficients by 24 μV/K in the median, and nine in ten by under 100. Our checks add no k-points between the lines that a note describes, so a value can occasionally be off by several times what they show, above all where many bands cross near an edge, as in a supercell."}, "notes": ["The undoped values hang on the gap, and the coefficient above all on the assumption that electrons and holes have the same relaxation time.", "Each mass is that of one parabolic band with as many electrons and the same conductivity or Seebeck coefficient. Those are of the electrons alone, and count the undoped crystal's own among them.", "While one sign of carrier conducts, the coefficient depends on how the relaxation time changes with energy, and not on its length. The second set of values has scattering in proportion to the density of states, which in doped crystals missed measurements by more, nearly always falling short, and sometimes had the wrong sign.", "The highest power factor is sought among the dopings of 10¹⁷ to 10²¹ per cm³ that give the coefficient the carriers' own sign, and leave the Fermi level within 0.5 eV of the gap.", "Doping only moves the Fermi level in the static crystal's bands, which is crude at 10²¹ per cm³. Phonon drag and polarons are left out, and whether the crystal can be so doped or so heated isn't calculated."], "caution": "Some of these results are doubtful; see the notes after them.", "structure": {"cell": {"a": 17.197, "b": 4.945, "c": 12.218, "beta": 132.47}, "sites": [["Ba", "2a", 0, 0, 0], ["Ba", "4i", 0.0268, 0, 0.7043], ["Ba", "4i", 0.3021, 0, 0.6507], ["Cd", "4i", 0.2612, 0, 0.1239], ["Sb", "4i", 0.3649, 0, 0.0097], ["Sb", "4i", 0.3926, 0, 0.4348], ["O", "4i", 0.126, 0, 0.3062]], "relaxed_in": "r²SCAN+rVV10", "starting_structure": "a measured one from the Crystallography Open Database"}, "values": {"net_doping_per_cm3": [1e+18, 1e+19, 1e+20, 1e+21], "seebeck_coefficient_microvolt_per_K": {"300 K": [-203, -256, -93, null], "600 K": [-87, -160, -143, null], "900 K": [-92, -112, -152, null]}, "seebeck_coefficient_with_scattering_by_density_of_states_microvolt_per_K": {"300 K": [-151, -194, -78, null], "600 K": [-92, -144, -123, null], "900 K": [-123, -133, -138, null]}, "seebeck_coefficient_by_axis_microvolt_per_K": {"best conducting": {"300 K": [-202, -260, -94, null], "600 K": [-91, -163, -142, null], "900 K": [-96, -114, -152, null]}, "second": {"300 K": [-346, -249, -95, null], "600 K": [-246, -257, -153, null], "900 K": [-199, -206, -177, null]}, "third": {"300 K": [24, -208, -59, null], "600 K": [160, 83, -94, null], "900 K": [130, 115, -42, null]}}, "conductivity_over_relaxation_time_1e18_per_ohm_m_s": {"300 K": [0.16, 0.84, 8.2, null], "600 K": [1.4, 1.7, 7.8, null], "900 K": [3.7, 3.9, 8.1, null]}, "conductivity_over_relaxation_time_by_axis_1e18_per_ohm_m_s": {"best conducting": {"300 K": [0.38, 2.0, 21, null], "600 K": [3.5, 4.1, 20, null], "900 K": [9.1, 9.6, 20, null]}, "second": {"300 K": [0.056, 0.36, 3.3, null], "600 K": [0.42, 0.59, 3.3, null], "900 K": [1.2, 1.4, 3.5, null]}, "third": {"300 K": [0.034, 0.12, 0.73, null], "600 K": [0.33, 0.29, 0.64, null], "900 K": [0.73, 0.69, 0.71, null]}}, "undoped_seebeck_coefficient_microvolt_per_K": {"300 K": -17, "600 K": -77, "900 K": -90}, "undoped_seebeck_coefficient_with_scattering_by_density_of_states_microvolt_per_K": {"300 K": null, "600 K": -84, "900 K": -122}, "undoped_seebeck_coefficient_by_axis_microvolt_per_K": {"best conducting": {"300 K": -14, "600 K": -81, "900 K": -93}, "second": {"300 K": 119, "600 K": -242, "900 K": -198}, "third": {"300 K": -200, "600 K": 166, "900 K": 132}}, "undoped_conductivity_over_relaxation_time_1e18_per_ohm_m_s": {"300 K": 0.14, "600 K": 1.4, "900 K": 3.7}, "undoped_conductivity_over_relaxation_time_by_axis_1e18_per_ohm_m_s": {"best conducting": {"300 K": 0.33, "600 K": 3.4, "900 K": 9.1}, "second": {"300 K": 0.04, "600 K": 0.41, "900 K": 1.2}, "third": {"300 K": 0.035, "600 K": 0.34, "900 K": 0.73}}, "undoped_carriers_of_each_sign_per_cm3": {"300 K": 8.2e+17, "600 K": 1.1e+19, "900 K": 3.3e+19}, "fermi_level_above_the_conduction_band_bottom_eV": {"300 K": [-0.05, 0.0, 0.1, null], "600 K": [-0.06, -0.04, 0.09, null], "900 K": [-0.05, -0.04, 0.07, null]}, "conductivity_mass_in_electron_masses": {"300 K": [0.34, 0.34, 0.34, null], "600 K": [0.35, 0.35, 0.36, null], "900 K": [0.38, 0.38, 0.39, null]}, "seebeck_mass_in_electron_masses": {"300 K": [0.73, 0.74, 0.71, null], "600 K": [0.68, 0.68, 0.63, null], "900 K": [0.6, 0.6, 0.57, null]}, "highest_power_factor_over_relaxation_time_1e10_W_per_m_K2_s": {"300 K": 8.4, "600 K": 16, "900 K": 20}, "doping_at_that_power_factor_per_cm3": {"300 K": 5e+19, "600 K": 9e+19, "900 K": 2e+20}, "seebeck_coefficient_at_that_power_factor_microvolt_per_K": {"300 K": -142, "600 K": -148, "900 K": -133}, "gap_of_these_bands_eV": 0.14}, "ground_state": {"method": "r²SCAN+rVV10", "program": "dft", "energy_above_hull_meV_per_atom": 0, "magnetic_order": "none"}, "notes_on_the_results": {"notes": ["The undoped crystal's own electrons and holes change the coefficient by 10 μV/K or more up to 10¹⁸ per cm³ at 300 K, up to 10¹⁹ at 600 K and up to 10²⁰ at 900 K, and the second set's often at heavier doping and lower temperature too. Those values hang on the gap, and on giving electrons and holes the same relaxation time. r²SCAN usually makes a gap too narrow. HSE06 gives these bands a gap of 0.37 eV.", "The bands have a gap of 0.14 eV, against a gap of 0.17 eV without spin–orbit coupling. A narrow gap or an overlap can change much with the method, and these results with it.", "Within 0.3 eV of their bottom, the conduction bands have minima at the zone-boundary point k = (1, 0, 0) (one valley). Here k is in the reciprocal axes of the conventional cell. Valleys with a barrier of under 15 meV between them count as one. Where two bands cross, the interpolation can make the crossing look like a valley.", "The sums count the calculated bands' states within 1.2 eV of the band edges, with BoltzTraP2's limit on the Fermi function's argument (fd._FD_XMAX) set to 60. For the second set, our script finds the mean squared velocity at each energy in bins of 0.005 meV, on up to eight randomly shifted k-meshes.", "BoltzTraP2 interpolated the bands from 400 k-points that symmetry leaves distinct, and misses further points near the edges by about 2 meV. The crystal's lattice planes lie up to 9.0 Å apart, so each k-point near a band edge was put on a line of 12 across the zone, at right angles to those planes. As a check, the sums were repeated with lines of half as many, and with a Fourier series that is smoother from one line to the next, and on a coarser mesh of the interpolated bands, each time with other random shifts. That changes the given tables of Seebeck coefficients and conductivities by 3% or less, with a coefficient's size taken as at least 86 μV/K and at most 500. Any that it changes by over 5%, or doesn't give, is null, as is an axis's coefficient wherever its conductivity is. So is any mass or power factor that rests on one, or itself changes by over 10%, or whose best doping isn't settled.", "A Seebeck coefficient is also null where the Fermi level would lie over 0.5 eV beyond the gap, which wasn't calculated.", "The values without an axis are for grains of all orientations side by side. In so low a symmetry the axes are the conductivity's principal ones, which are found anew at each doping and temperature. It can conduct under 5% as well along the third as it does at best, so the coefficient there is of little use, and a few carriers of the other sign can set it.", "The remaining notes are on the crystal's structure and ground state.", "In r²SCAN+rVV10, a gap as narrow as this crystal's is often half the real one, or less."]}, "run_times": {"this_property": ["r²SCAN single point (13 atoms, 24 k-points): 14 s on 4 vCPUs (AMD EPYC).", "r²SCAN single point (13 atoms, 120 k-points): 10 s on 16 vCPUs (AMD EPYC).", "r²SCAN single point with band energies, 2 runs (13 atoms, 81 k-points): 11 s (bands at 32 k-points) and 22 s (bands at 139 k-points) on 16 vCPUs (AMD EPYC).", "r²SCAN+SOC single point with band energies, 3 runs (13 atoms, 48 k-points): from 18 s (bands at 36 k-points) to 1.7 min (bands at 116 k-points) on 16 vCPUs, summing to 3.0 min.", "r²SCAN+SOC single point with band energies (13 atoms, 48 k-points, bands at 192 k-points): 5.1 min on 16 vCPUs (Intel Xeon).", "BoltzTraP2, band interpolation and Boltzmann transport, 4 runs (13 atoms, 7 bands): from 6 s (298 irreducible k-points) to 19 s (400 irreducible k-points) on 4 vCPUs, summing to 39 s.", "BoltzTraP2, band interpolation and search for valleys (13 atoms, 7 bands, 214 irreducible k-points): 4 s on 4 vCPUs (AMD EPYC).", "Together these used 2.4 vCPU-hours."]}}